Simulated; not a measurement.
{"formula": "ZrNiSn", "space_group": "F-43m", "property": "the elastic constants, and the bulk, shear and Young's moduli", "method": {"name": "small strains, starting from the crystal as relaxed in MS2", "program": "VASP 6.6.1", "run_in": "MS2", "as_run": ["VASP strained the relaxed crystal, in MS2."], "in_general": "The cell is strained slightly along each independent direction, its atoms are relaxed, and the elastic constants are read from the stresses, in the ground state's own method and magnetic order. The moduli are Hill's means for a dense polycrystal at 0 K. They say how a perfect crystal gives at first, and nothing of when it yields or breaks. Our DFT code, VASP or ABINIT gives the forces and stresses, and our own scripts fit the constants to them. Outside our DFT code they also relax the atoms, and they correct VASP's stress for its cutoff."}, "notes": ["VASP strained the relaxed crystal, in MS2."], "values": {"bulk_modulus_in_GPa": 134, "shear_modulus_in_GPa": 82, "Young's_modulus_in_GPa": 204}, "structure": {"cell": {"a": 6.087}, "sites": [["Zr", "4a", 0, 0, 0], ["Ni", "4c", 0.25, 0.25, 0.25], ["Sn", "4b", 0.5, 0.5, 0.5]], "relaxed_in": "MS2", "starting_structure": "a calculated one from the Materials Project"}, "notes_on_the_results": {"notes": ["Elastic constants in GPa (atoms relaxed under strains of about 1%): C₁₁ = 262, C₁₂ = 70.5, C₄₄ = 73.7.", "A polycrystal, by Hill's mean: bulk modulus 134 GPa, shear modulus 81.8 GPa, Young's modulus 204 GPa, Poisson's ratio 0.25."]}, "run_times": {"this_calculation": ["The learned potential PET-OMat, finite-difference Hessian to precondition DFT's relaxation for the elastic constants, 2 runs (3 atoms): 11 to 12 s each on 4 vCPUs (AMD EPYC).", "VASP, MS2 relaxation in a fixed cell for the elastic constants, 2 runs (3 atoms, 1,024 k-points, 2 steps): 4.8 to 5.6 min each on 16 vCPUs (AMD EPYC).", "Together these used 2.8 vCPU-hours."]}}